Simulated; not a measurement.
{"formula": "Sr3Pd3Ga8", "space_group": "Immm", "property": "relaxed structure and formation energy", "method": {"name": "r²SCAN", "program": "dft", "known_error": "On alloys and other crystals with few anions or none in our tests, it missed measured formation enthalpies by 0.05 eV per atom and volumes by 1.5% on average. Its competing phases and elements may have used any of our builds. Put on one zero, their energies agreed within 0.13 meV per atom in nine of ten, but about one magnetic run in fifty ended in another state."}, "notes": ["A learned potential took the relaxation's first steps, and DFT finished it. No distortion of lower symmetry was looked for, except any that an order of spins or orbitals brings, so the crystal may be unstable against one.", "The hull is built from a list of measured and predicted phases of these elements, in the same method. Most of those were relaxed by a learned potential and then loosely by DFT, which in a few left the potential's cell as it was.", "In our tests the cohesive energies of 22 transition metals missed by 0.4 eV per atom on average, and a compound carries its elements' errors in proportion.", "The states at the Fermi level are averaged over about 0.1 eV.", "A label such as Sr1 counts that element's sites, in the structure's order.", "The formation energy is relative to fcc Sr (ferromagnetic in r²SCAN, unlike the real metal; the moments lower that metal by about 8 meV per Sr atom), fcc Pd (ferromagnetic in r²SCAN, unlike the real metal; the moments lower that metal by about 10 meV per Pd atom) and α-Ga.", "Our list of phases has no other structure of this formula, so none was compared."], "values": {"formation_energy_eV_per_atom": -0.617, "energy_above_hull_meV_per_atom": 55, "cohesive_energy_eV_per_atom": 3.5, "band_gap_eV": 0.0, "states_at_fermi_level_per_eV_per_atom": 0.26, "unenhanced_sommerfeld_coefficient_mJ_per_K2_per_mol_of_atoms": 0.62, "density_g_per_cm3": 6.7, "volume_Å3_per_atom": 20.17, "magnetic_order": "none", "dimensions_of_bonding": 3, "is_polar": false, "nearest_neighbours_Å": {"Pd–Ga": 2.56, "Sr–Pd": 3.14, "Sr–Ga": 3.2}, "neighbours": {"Sr1": "12 Ga (4 at 3.27 and 8 at 3.46 Å), 4 Pd at 3.48 Å and 2 Sr at 4.07 Å", "Sr2": "4 Pd (2 at 3.14 and 2 at 3.31 Å), 12 Ga (8 at 3.20 to 3.21 and 4 at 3.64 to 3.87 Å) and 1 Sr at 4.07 Å", "Pd1": "4 Ga at 2.69 Å, 4 Sr at 3.14 Å and 4 Pd at 3.25 Å [distorted cuboctahedron]", "Pd2": "6 Ga (2 at 2.56 and 4 at 2.65 Å), 2 Pd at 3.25 Å and 4 Sr (2 at 3.31 and 2 at 3.48 Å)", "Ga1": "3 Pd (2 at 2.65 and 1 at 2.69 Å), 4 Ga (3 at 2.69 and 1 at 3.02 Å) and 3 Sr (2 at 3.20 and 1 at 3.27 Å)", "Ga2": "1 Pd at 2.56 Å, 4 Ga (3 at 2.69 and 1 at 2.97 Å) and 5 Sr (2 at 3.21, 2 at 3.46 and 1 at 3.64 Å) [2 more Ga at 3.58 Å]"}, "lowest_mixture_of_other_formulas": [{"formula": "SrPdGa3", "space_group": "Cmcm", "share_of_atoms": 0.714, "formation_energy_eV_per_atom": -0.659, "structure_is_from": "the Materials Project"}, {"formula": "SrGa2", "space_group": "P6/mmm", "share_of_atoms": 0.143, "formation_energy_eV_per_atom": -0.602, "structure_is_from": "the Materials Project"}, {"formula": "SrPd3Ga2", "space_group": "P6/mmm", "share_of_atoms": 0.143, "formation_energy_eV_per_atom": -0.812, "structure_is_from": "OQMD"}], "energy_above_that_mixture_meV_per_atom": 55}, "structure": {"cell": {"a": 4.349, "b": 10.251, "c": 12.667}, "sites": [["Sr", "2a", 0, 0, 0], ["Sr", "4i", 0, 0, 0.3216], ["Pd", "2d", 0.5, 0, 0.5], ["Pd", "4h", 0, 0.2352, 0.5], ["Ga", "8l", 0, 0.2828, 0.1191], ["Ga", "8l", 0, 0.3551, 0.3231]], "relaxed_in": "r²SCAN", "before_relaxation": {"source": "a calculated one from the Alexandria database", "space_group": "Immm", "cell": {"a": 4.403, "b": 10.275, "c": 12.829}, "sites": [["Sr", "2a", 0, 0, 0], ["Sr", "4i", 0, 0, 0.3215], ["Pd", "2d", 0.5, 0, 0.5], ["Pd", "4h", 0, 0.236, 0.5], ["Ga", "8l", 0, 0.2835, 0.1187], ["Ga", "8l", 0, 0.3565, 0.3232]]}}, "notes_on_the_results": {"notes": ["No moments survive from a start with parallel spins.", "Its electrons could fill whole bands, but these overlap the next by at least 1.27 eV."]}, "run_times": {"relaxation_and_ground_state": ["The learned potential PET-MAD, first guess at the structure, which DFT may not use (14 atoms): 13 s on 4 vCPUs (AMD EPYC).", "r²SCAN single point, 2 runs (14 atoms): 19 s (135 k-points, light settings) and 48 s (40 k-points, spin-polarised) on 4 vCPUs (Intel Xeon).", "r²SCAN single point, 2 runs (14 atoms): 6 s (135 k-points, spin-polarised, light settings) and 8 s (324 k-points) on 16 vCPUs (AMD EPYC).", "r²SCAN relaxation, 2 runs (14 atoms): 15 s (135 k-points, 7 steps) and 21 s (324 k-points, 5 steps) on 16 vCPUs.", "r²SCAN single point with band energies (14 atoms, 160 k-points, bands at 135 k-points): 31 s on 16 vCPUs (Intel Xeon).", "Together these used 27 vCPU-minutes."]}}